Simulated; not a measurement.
{"material": "amorphous SiO₂/largely crystalline HfO₂ with an oxide layer of 75% Ac and 25% Y", "family": "dipole layers between amorphous silica and largely crystalline hafnia", "design": {"dopant": "Y", "codopant": "Ac", "share": 75}, "added_cations_1e14_per_cm2": {"Ac": 5.44, "Y": 1.81}, "method": "Learned potentials made this structure. NEP89 quenched the two films, and PET-MAD relaxed them, and then, with every mass set to 25 u, melted the middle of the stack at 5000 K, held it at 3200 K for 4.5 ps, cooled it to 1400 K in 9 ps and then to 100 K, and relaxed it. r²SCAN at 500 eV (PAW, Γ point, dipole correction) then relaxed it for up to 12 steps, towards 0.12 eV/Å. Atoms tagged 0 stayed where the potentials put them, and those tagged 2 moved as one body. The undoped stacks' and crystalline oxides' values were calculated beforehand in the DFT code, with the same PAW files. A threshold shift is the vacuum step of a blank, which is the same stack with a layer of HfO₂, less this stack's.", "check_against_measurements": "This method missed its check: for six elements, differences between mean shifts were 0.32 V off, where 0.25 was allowed and predicting no change gives 0.44. That supports a large change's direction, and not its size. The other quantities are unchecked. No measured shift was compared for Ac. Measured with Y alone, in other stacks: −0.14 V for 0.1 nm of its oxide, and −0.22 V for 0.7 nm (Zheng et al., IEEE Transactions on Electron Devices, 2022).", "limits": "There is no silicon channel, gate metal or fixed charge, and the layer was put at the interface by hand. The potentials have no explicit long-range electrostatics. PET-MAD's energies favour large dipoles more than r²SCAN's do, so it probably exaggerates differences between layers. The slab's free faces can set its gap. The melt's height is fixed by an assumed volume for each oxide, which the added thickness mostly repeats.", "note": "This is one small glass. Its step scatters from glass to glass by 0.6 to 1.2 V, depending on the layer, so only the mean of many is a prediction. A state's shares are as the DFT code divides it among the atoms, and another division would give other shares.", "zero_of_the_shifts": "The blank only adds HfO₂ to HfO₂, which should shift nothing, yet its vacuum step lies 0.26 ± 0.05 V from that of the stack with no layer, for an unknown cause. So the zero of these shifts is unsure by about that much, and those from the blank were mostly more negative than the measured ones.", "threshold_shift_of_all_cells_V": {"mean": -0.555, "standard_error": 0.07, "cells": 128, "mean_from_the_stack_with_no_layer": -0.291}, "r2SCAN": {"vacuum_step_hafnia_less_silica_eV": -0.169, "slab_gap_eV": 4.25, "highest_filled_state_shares": {"O": 0.96, "Si": 0.0, "Hf": 0.04, "Ac": 0.0, "Y": 0.0}, "lowest_empty_state_shares": {"O": 0.43, "Si": 0.0, "Hf": 0.55, "Ac": 0.02, "Y": 0.0}, "threshold_shift_V": -0.715, "largest_force_left_eV_per_angstrom": 0.441, "dopants": {"Ac": {"effective_coordination_number": 5.82, "oxygen_bond_angstrom": 2.564, "share_of_its_oxygens_on_Si": 0.45, "share_of_its_oxygens_on_Hf": 0.61}, "Y": {"effective_coordination_number": 4.46, "oxygen_bond_angstrom": 2.221, "share_of_its_oxygens_on_Si": 0.5, "share_of_its_oxygens_on_Hf": 0.6}}, "Si_O_Si_bridges": 41, "oxygens_on_one_Si": 14, "O_O_bonds": 0}, "structure_from_the_learned_potentials": {"cell_angstrom": [10.5, 10.5, 30.0], "elements": "O Si O O O O Si O O O Si O O Si O O Si Si Si O O Si O O O Si Si O Si O O O Si O O Si Si O O Si O Si O Si O O O O Si Si O O Si O O Si O O Si O O O O O O O Si O O O Si O O O Hf O O O O O Hf O O Hf O O Hf O O O Hf O O O Hf O O O Hf O Hf O O O O O O O O O O O Hf O O Hf Hf Hf O O Hf O O Hf Hf Hf Hf Hf Hf Hf O O O Hf Hf Hf O O O O O O Hf O Ac O O Ac Y Ac O O O Ac Ac O O O O O O O Ac Y", "tags": "01001000101100110111010010110011010010011000100000010010000101110110111111221222111211221221211221211122211212222211212222212122211111112111121211111111111111111111", "positions_angstrom": [[7.891, 5.193, 6.573], [9.436, 1.754, 10.563], [6.822, 0.282, 8.302], [1.609, 0.13, 8.253], [1.828, 1.78, 10.524], [0.536, 1.276, 6.131], [8.693, 3.921, 7.237], [8.406, 7.182, 8.274], [3.633, 9.17, 12.075], [0.491, 7.145, 8.166], [8.96, 4.621, 10.379], [7.854, 1.751, 10.129], [2.058, 3.404, 5.623], [9.74, 7.282, 9.212], [9.826, 5.997, 10.28], [6.833, 8.772, 10.244], [4.563, 2.6, 8.511], [1.414, 2.868, 16.283], [0.179, 9.683, 17.492], [2.18, 7.042, 11.935], [5.439, 8.671, 8.006], [10.094, 9.4, 11.748], [3.94, 5.146, 5.484], [1.858, 6.798, 5.893], [4.957, 6.316, 10.105], [4.308, 0.776, 6.182], [2.4, 8.44, 11.221], [1.222, 9.518, 11.171], [6.03, 9.64, 9.156], [7.02, 7.79, 6.1], [6.052, 10.17, 12.316], [3.887, 1.286, 12.118], [7.302, 1.797, 8.568], [9.694, 8.537, 10.274], [4.41, 7.724, 5.738], [0.564, 7.515, 6.57], [6.951, 8.79, 11.887], [9.622, 7.086, 5.942], [4.414, 2.258, 5.434], [3.092, 2.493, 11.285], [9.704, 0.616, 11.67], [1.221, 1.483, 9.055], [6.127, 2.892, 8.609], [3.434, 6.524, 6.22], [2.31, 3.521, 17.482], [3.928, 3.719, 7.557], [5.436, 10.142, 5.825], [4.317, 1.161, 7.774], [8.194, 6.815, 6.693], [3.628, 3.622, 5.968], [8.135, 2.38, 7.284], [0.984, 0.123, 18.575], [0.884, 2.815, 6.552], [3.536, 6.479, 7.83], [10.126, 1.373, 9.18], [1.424, 10.497, 6.631], [8.848, 4.271, 8.797], [2.868, 0.084, 5.895], [5.616, 8.594, 6.389], [9.741, 3.283, 11.07], [0.703, 9.109, 6.312], [7.604, 4.715, 11.214], [9.731, 0.019, 16.474], [4.858, 10.378, 10.034], [10.112, 3.799, 6.463], [4.06, 2.864, 10.03], [4.008, 7.094, 9.185], [1.507, 2.741, 8.068], [3.023, 8.215, 9.703], [8.424, 9.147, 12.407], [4.58, 10.404, 11.642], [0.107, 9.044, 13.305], [10.413, 2.801, 16.909], [7.061, 3.059, 20.245], [10.157, 0.565, 23.037], [8.41, 9.949, 22.75], [10.1, 0.382, 20.905], [6.658, 9.627, 24.562], [8.408, 7.225, 22.558], [8.405, 1.976, 22.55], [2.523, 5.586, 16.607], [4.596, 2.171, 19.786], [4.384, 10.219, 15.037], [4.906, 8.48, 24.139], [10.192, 5.66, 20.718], [7.943, 5.96, 15.479], [1.406, 8.481, 24.142], [1.406, 4.703, 22.752], [0.012, 6.0, 16.862], [4.906, 9.95, 22.747], [8.406, 3.227, 24.136], [6.566, 5.461, 20.957], [8.407, 4.7, 22.75], [10.074, 5.895, 13.944], [8.389, 4.756, 20.361], [3.158, 1.934, 24.506], [3.161, 7.186, 24.515], [3.436, 5.274, 20.747], [6.657, 5.814, 23.041], [2.945, 0.4, 20.873], [5.849, 10.25, 16.274], [7.439, 0.621, 15.286], [4.904, 4.702, 22.751], [6.653, 7.186, 24.51], [6.656, 1.935, 24.504], [9.62, 3.093, 20.059], [6.716, 8.458, 16.231], [4.903, 7.227, 22.555], [1.394, 8.008, 19.814], [4.904, 1.976, 22.55], [10.153, 1.933, 24.509], [1.406, 9.951, 22.749], [3.156, 0.565, 23.035], [1.403, 7.229, 22.56], [2.379, 6.754, 14.936], [4.862, 0.027, 20.127], [8.408, 8.479, 24.141], [8.681, 1.83, 16.535], [3.155, 9.627, 24.562], [1.403, 1.978, 22.552], [4.905, 3.227, 24.136], [10.158, 9.626, 24.566], [10.154, 7.184, 24.518], [8.406, 1.457, 20.332], [10.156, 5.817, 23.044], [10.327, 6.723, 18.759], [1.405, 3.229, 24.138], [6.658, 0.564, 23.034], [3.155, 5.817, 23.043], [3.171, 6.992, 19.581], [1.669, 5.726, 18.724], [4.19, 8.65, 19.916], [6.696, 0.406, 20.898], [5.157, 3.968, 20.65], [9.557, 4.813, 15.49], [6.052, 2.424, 18.2], [6.656, 4.375, 24.564], [8.436, 5.888, 18.752], [1.308, 4.18, 15.227], [7.519, 3.456, 17.131], [5.441, 0.174, 18.243], [10.156, 4.374, 24.566], [1.292, 9.907, 20.395], [3.154, 4.375, 24.566], [8.83, 8.194, 14.963], [5.354, 1.951, 16.419], [7.906, 1.236, 18.391], [7.541, 1.826, 13.22], [1.568, 5.506, 13.33], [1.465, 3.607, 19.924], [3.832, 6.738, 17.723], [9.736, 8.582, 18.272], [6.442, 7.495, 12.637], [5.619, 5.326, 12.189], [6.239, 5.948, 17.109], [2.848, 3.705, 12.304], [5.738, 3.216, 13.433], [8.901, 2.957, 14.753], [5.326, 4.334, 18.689], [2.123, 1.679, 15.478], [4.161, 4.746, 15.747], [1.186, 8.821, 16.583], [2.273, 9.253, 14.615], [4.125, 2.718, 14.903]]}, "structure_after_r2SCAN": {"cell_angstrom": [10.5, 10.5, 30.0], "elements": "O Si O O O O Si O O O Si O O Si O O Si Si Si O O Si O O O Si Si O Si O O O Si O O Si Si O O Si O Si O Si O O O O Si Si O O Si O O Si O O Si O O O O O O O Si O O O Si O O O Hf O O O O O Hf O O Hf O O Hf O O O Hf O O O Hf O O O Hf O Hf O O O O O O O O O O O Hf O O Hf Hf Hf O O Hf O O Hf Hf Hf Hf Hf Hf Hf O O O Hf Hf Hf O O O O O O Hf O Ac O O Ac Y Ac O O O Ac Ac O O O O O O O Ac Y", "tags": "01001000101100110111010010110011010010011000100000010010000101110110111111221222111211221221211221211122211212222211212222212122211111112111121211111111111111111111", "positions_angstrom": [[7.891, 5.193, 6.573], [9.513, 1.852, 10.512], [6.822, 0.282, 8.302], [1.609, 0.13, 8.253], [1.778, 1.807, 10.515], [0.536, 1.276, 6.131], [8.693, 3.921, 7.237], [8.406, 7.182, 8.274], [3.472, 9.025, 11.952], [0.491, 7.145, 8.166], [8.9, 4.656, 10.379], [7.906, 1.774, 10.11], [2.058, 3.404, 5.623], [9.74, 7.282, 9.212], [9.785, 6.026, 10.288], [6.804, 8.714, 10.201], [4.563, 2.6, 8.511], [1.31, 2.724, 15.676], [0.108, 9.27, 17.034], [1.884, 6.963, 11.314], [5.439, 8.671, 8.006], [10.075, 9.497, 11.543], [3.94, 5.146, 5.484], [1.858, 6.798, 5.893], [4.791, 6.343, 10.283], [4.308, 0.776, 6.182], [2.267, 8.454, 10.942], [1.198, 9.643, 10.944], [6.03, 9.64, 9.156], [7.02, 7.79, 6.1], [5.895, 10.03, 12.311], [3.755, 1.156, 12.093], [7.302, 1.797, 8.568], [9.644, 8.595, 10.159], [4.41, 7.724, 5.738], [0.564, 7.515, 6.57], [6.983, 8.843, 11.813], [9.622, 7.086, 5.942], [4.414, 2.258, 5.434], [3.076, 2.434, 11.268], [9.887, 0.744, 11.598], [1.221, 1.483, 9.055], [6.127, 2.892, 8.609], [3.434, 6.524, 6.22], [2.546, 3.338, 16.582], [3.928, 3.719, 7.557], [5.436, 10.142, 5.825], [4.317, 1.161, 7.774], [8.194, 6.815, 6.693], [3.628, 3.622, 5.968], [8.135, 2.38, 7.284], [0.945, -0.274, 18.063], [0.884, 2.815, 6.552], [3.536, 6.479, 7.83], [10.119, 1.429, 9.103], [1.424, 10.497, 6.631], [8.848, 4.271, 8.797], [2.868, 0.084, 5.895], [5.616, 8.594, 6.389], [9.802, 3.375, 11.02], [0.703, 9.109, 6.312], [7.546, 4.661, 11.182], [9.971, -0.295, 15.859], [4.849, 10.368, 10.032], [10.112, 3.799, 6.463], [4.045, 2.784, 10.02], [3.914, 7.048, 9.245], [1.507, 2.741, 8.068], [3.049, 8.359, 9.488], [8.366, 9.576, 12.15], [4.447, 10.269, 11.612], [0.02, 8.804, 12.962], [10.58, 2.429, 16.7], [6.885, 2.677, 19.656], [9.982, 0.226, 22.397], [8.234, 9.61, 22.11], [9.985, 0.001, 20.283], [6.482, 9.288, 23.922], [8.233, 6.886, 21.918], [8.23, 1.636, 21.911], [2.548, 5.461, 15.916], [4.446, 1.846, 19.126], [4.291, 9.697, 14.686], [4.731, 8.14, 23.499], [10.033, 5.239, 20.076], [7.373, 5.408, 14.585], [1.231, 8.142, 23.503], [1.23, 4.364, 22.113], [-0.855, 5.969, 16.184], [4.731, 9.611, 22.108], [8.231, 2.887, 23.497], [6.382, 5.096, 20.347], [8.232, 4.361, 22.111], [9.764, 5.693, 13.346], [8.221, 4.346, 19.799], [2.982, 1.595, 23.866], [2.986, 6.846, 23.875], [3.194, 4.962, 20.054], [6.481, 5.475, 22.402], [2.74, 0.3, 20.3], [5.803, 9.925, 15.811], [7.474, 0.304, 14.947], [4.729, 4.363, 22.112], [6.478, 6.847, 23.87], [6.48, 1.595, 23.865], [9.429, 2.685, 19.419], [6.646, 8.127, 15.855], [4.728, 6.888, 21.915], [0.95, 7.583, 19.254], [4.729, 1.637, 21.911], [9.978, 1.594, 23.87], [1.231, 9.612, 22.11], [2.981, 0.226, 22.396], [1.228, 6.89, 21.92], [2.189, 6.583, 14.319], [4.605, -0.197, 19.556], [8.233, 8.14, 23.501], [8.798, 1.467, 16.103], [2.98, 9.288, 23.923], [1.228, 1.639, 21.913], [4.73, 2.887, 23.497], [9.983, 9.286, 23.926], [9.979, 6.844, 23.879], [8.269, 1.026, 19.746], [9.981, 5.477, 22.405], [9.989, 6.465, 18.123], [1.23, 2.89, 23.499], [6.483, 0.224, 22.395], [2.98, 5.478, 22.404], [2.746, 6.669, 18.956], [1.335, 5.443, 17.842], [3.384, 8.529, 19.433], [6.489, 0.061, 20.278], [4.971, 3.658, 19.984], [9.179, 4.591, 14.83], [6.022, 2.127, 17.595], [6.48, 4.036, 23.924], [8.138, 5.608, 18.302], [0.966, 4.116, 14.811], [7.563, 3.087, 16.629], [5.256, -0.24, 17.725], [9.98, 4.035, 23.927], [1.278, 9.478, 19.851], [2.979, 4.036, 23.926], [8.711, 7.911, 14.512], [5.249, 1.623, 15.866], [7.808, 0.806, 17.813], [7.438, 1.632, 12.892], [1.301, 5.446, 12.742], [1.22, 3.176, 19.105], [3.703, 6.506, 17.234], [9.42, 8.365, 17.699], [6.849, 7.533, 12.685], [5.706, 5.355, 12.534], [6.166, 5.806, 16.662], [2.789, 3.63, 12.282], [5.632, 3.016, 13.125], [9.018, 2.592, 14.389], [5.231, 3.997, 18.044], [1.93, 1.553, 14.757], [4.244, 4.811, 15.028], [1.116, 8.224, 16.32], [1.983, 9.411, 14.407], [3.995, 2.651, 14.5]]}, "run_times": ["melt and quench of 2 cells with the learned potential PET-MAD, 64 runs (164 atoms): 2,298 to 8,428 s each on 4 vCPUs (AMD EPYC, Intel Xeon).", "r²SCAN relaxation, 128 runs (164 atoms): 363 to 3,059 s each on 16 vCPUs (AMD EPYC, Intel Xeon).", "HSE06 single point, 4 runs (164 atoms): 1,008 to 1,417 s each on 16 vCPUs (AMD EPYC, Intel Xeon)."]}